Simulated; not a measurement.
{"formula": "Ba2ScO3F", "space_group": "P4/nmm", "property": "band gap", "method": {"name": "HSE06, without phonons or spin–orbit coupling, but for the values that name the coupling", "program": "dft"}, "values": {"band_gap_eV": 4.99, "gap_type": "indirect", "valence_top_at": "M", "conduction_bottom_at": "Γ", "least_direct_gap_eV": 5.25, "least_direct_gap_at": "Γ", "band_gap_with_spin_orbit_eV": 5.0}, "structure": {"origin_choice": 2, "cell": {"a": 4.137, "c": 13.693}, "sites": [["Ba", "2c", 0.25, 0.25, 0.1037], ["Ba", "2c", 0.25, 0.25, 0.3792], ["Sc", "2c", 0.25, 0.25, 0.7648], ["O", "2c", 0.25, 0.25, 0.9106], ["O", "4f", 0.75, 0.25, 0.2568], ["F", "2c", 0.25, 0.25, 0.5791]], "relaxed_in": "r²SCAN", "starting_structure": "a calculated one from the Open Quantum Materials Database"}, "ground_state": {"method": "r²SCAN", "program": "dft", "energy_above_hull_meV_per_atom": 0, "band_gap_eV": 3.96, "magnetic_order": "none"}, "notes_on_the_results": {"notes": ["The gap with spin–orbit coupling is HSE06's, plus the 0.01 eV that the coupling adds to the gap in r²SCAN on this structure."], "on_the_method": {"known_error": "In our tests on crystals other than halides to which it gave 4 to 6 eV, HSE06 missed 14 measured band gaps by 0.4 eV on average, nearly always too narrow, and 28 edges of absorption by as much, either way."}}, "run_times": {"this_property": ["HSE06 single point with band energies (14 atoms, 36 k-points, bands at 2 k-points): 20 s on 16 vCPUs (AMD EPYC).", "r²SCAN+SOC single point with band energies (14 atoms, 36 k-points, with a search for the band edges over many further k-points): 19 s on 16 vCPUs (AMD EPYC).", "Together these used 10 vCPU-minutes.", "Of these, the runs added for a study of the band edges with spin–orbit coupling (methods run: r²SCAN+SOC) used 5.1 vCPU-minutes.", "A calculation may also rest on runs that weren't added for it."]}}